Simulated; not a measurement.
{"formula": "CaMg14CoO16", "space_group": "Pmmm", "property": "orbital make-up of the electronic states", "method": {"name": "r²SCAN+U (U = 2.3 eV on Co), with Löwdin's projections of the states", "program": "our DFT code", "known_error": "In our tests on eleven compounds of Cr to Ni, VASP's U, which acts on other orbitals than our DFT code's, gave the d states 1 to 9 points more of the valence edge, in one made the lowest empty state another band's, and moved the d states' centre up by up to 0.4 eV and the anion's p down by up to 0.6 in the five where those were compared, while another choice of orbitals often changes a share by 10 to 60% of itself."}, "notes": ["Our DFT code projects the states on free atoms' orbitals, made orthogonal by Löwdin's method, and our own script averages over energy, so counts and shares are approximate.", "A shell's centre is the mean energy of the middle 80% of its filled states, over all its element's atoms, and its marks are the means around their 10% and 90% points. Its count includes its share of the bonds, so a formally empty shell has one too.", "What a shell has below the lowest energy that is counted, as in the 2s bands of N, O and F, is left out, so its count can be short.", "Energies are from the valence-band top, and states are counted down to −12 eV. A shell may have gaps between its marks, so its centre is a mean and needn't be a level. Weight in a distant band can pull a mark far out, and the centre too.", "The U lowers the filled states of the shell that it acts on and raises the empty ones, so these figures depend on its size.", "The shares of the highest filled and the lowest empty state are means over any states that are degenerate with them. Those within 0.3 eV can differ, since a flatter band nearby can outweigh that state.", "The rest of the states lies in shells that aren't named, such as most elements' outer s, or in no orbital, as between the atoms. Most metals' empty p shells aren't projected on, so their neighbours' counts and shares take in part of that weight.", "The empty d shell of Ca is projected on for the shares, and not for the counts.", "The d shell of Ca is wide enough to take in part of the neighbours' states, so its weight in the filled states can be too high.", "The remaining notes are on the crystal's structure and ground state.", "In our tests on oxides, the gap in r²SCAN with a U missed measured ones by 0.5 eV on average, and was about as often too wide as too narrow.", "r²SCAN+U can choose the wrong magnetic order, or give one to a crystal that really has none."], "caution": "The crystal's structure or ground state is in some doubt; see the notes after the results.", "values": {"filled_shells": {"Co 3d": {"electrons_per_atom": 7.2, "centre_eV": -2.4, "lower_mark_eV": -5.2, "upper_mark_eV": -0.1}, "O 2p": {"electrons_per_atom": 5.5, "centre_eV": -2.88, "lower_mark_eV": -4.8, "upper_mark_eV": -1.6}}, "shares_within_0.3_eV_of_the_valence_band_top_percent": {"Co 3d": 61, "O 2p": 36, "Ca 3d": 1, "the rest": 2}, "shares_within_0.3_eV_of_the_conduction_band_bottom_percent": {"Co 3d": 93, "O 2p": 5, "Ca 3d": 1, "the rest": 2}, "shares_of_the_highest_filled_state_percent": {"Co 3d": 58, "O 2p": 39, "the rest": 3}, "shares_of_the_lowest_empty_state_percent": {"Co 3d": 92, "O 2p": 4, "Ca 3d": 1, "the rest": 2}}, "structure": {"cell": {"a": 4.274, "b": 8.489, "c": 8.508}, "sites": [["Ca", "1a", 0, 0, 0], ["Mg", "1c", 0, 0, 0.5], ["Mg", "1g", 0, 0.5, 0.5], ["Mg", "2o", 0.5, 0.256, 0], ["Mg", "2p", 0.5, 0.251, 0.5], ["Mg", "2s", 0.5, 0, 0.2558], ["Mg", "2t", 0.5, 0.5, 0.2503], ["Mg", "4u", 0, 0.2537, 0.2537], ["Co", "1e", 0, 0.5, 0], ["O", "1b", 0.5, 0, 0], ["O", "1d", 0.5, 0, 0.5], ["O", "1f", 0.5, 0.5, 0], ["O", "1h", 0.5, 0.5, 0.5], ["O", "2m", 0, 0.2619, 0], ["O", "2n", 0, 0.252, 0.5], ["O", "2q", 0, 0, 0.2637], ["O", "2r", 0, 0.5, 0.2567], ["O", "4v", 0.5, 0.2503, 0.2495]], "relaxed_in": "r²SCAN+U (U = 2.3 eV on Co)", "starting_structure": "a calculated one from the Materials Project"}, "ground_state": {"method": "r²SCAN+U", "program": "our DFT code", "energy_above_hull_meV_per_atom": 37, "magnetic_order": "antiferromagnetic"}, "notes_on_the_results": {"notes": ["The remaining notes are on the crystal's structure and ground state.", "The electrons with a U may settle in several states, and this is the lowest that a search found in this cell."]}, "run_times": {"this_property": ["Our DFT code, r²SCAN+U single point with density of states, 2 runs (64 atoms, 36 k-points, 392-point k-mesh for the density of states, spin-polarised): 7.0 to 7.6 min each on 16 vCPUs (AMD EPYC).", "Of these, the runs added for the analysis of the shells (methods run: r²SCAN+U) used 2.0 vCPU-hours.", "Of these, the runs added for the analysis of the band edges (methods run: r²SCAN+U) used 1.9 vCPU-hours.", "A calculation may also rest on runs that weren't added for it."]}}